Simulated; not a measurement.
{"formula": "Hf", "space_group": "P6_3/mmc", "property": "sound speeds, the Debye temperature, and rough estimates of the thermal conductivity", "method": {"name": "Christoffel's equation for sound, starting from the crystal as relaxed in RPBE", "program": "dft", "run_in": "RPBE", "by_quantity": ["Debye temperature, longitudinal speed of sound, transverse speed of sound: RPBE, from the elastic constants"], "in_general": "The elastic constants, from strained cells in the ground state's own method, give the speeds and the Debye temperature. Cahill's model gives the conductivity of a glass, and Slack's formula a rough one for the crystal, with no scattering calculated and the anharmonicity guessed from Poisson's ratio. In our test on 51 measured crystals, with r²SCAN's elastic constants, Slack's was typically off by a factor of 2.6, either way. The ground state's own program gives the stresses. Our own scripts fit the elastic constants to them, and apply the published formulas."}, "values": {"longitudinal_sound_speed_of_a_polycrystal_in_km/s": 3.71, "shear_sound_speed_of_a_polycrystal_in_km/s": 2.09, "Debye_mean_of_the_sound_speeds_in_km/s": 2.32, "highest_sound_speed_in_any_direction_in_km/s": 3.82, "lowest_sound_speed_in_any_direction_in_km/s": 2.06, "acoustic_impedance_of_a_polycrystal_in_MRayl": 47.5, "Debye_temperature_from_the_elastic_constants_in_K": 243, "least_lattice_thermal_conductivity_at_300_K_by_Cahill's_model_in_W/(m_K)": 0.52, "lattice_thermal_conductivity_at_300_K_by_Slack's_formula_in_W/(m_K)": null}, "structure": {"cell": {"a": 3.233, "c": 5.114}, "sites": [["Hf", "2c", "1/3", "2/3", 0.25]], "relaxed_in": "RPBE", "starting_structure": "a measured one from the Crystallography Open Database"}, "notes_on_the_results": {"notes": ["Sound, from the elastic constants by the DFT code's RPBE: in a polycrystal 3.71 km/s lengthwise and 2.09 in shear, from a bulk modulus of 102 GPa, a shear modulus of 55.8 GPa and a density of 12.81 g/cm³. Its acoustic impedance is 47.5 MRayl.", "The three waves' speeds in km/s are 3.70, 2.07 and 2.06 along a; 3.82, 2.06 and 2.06 along c. Over all directions they range from 2.06 to 3.82.", "Debye temperature: 243 K, from a mean speed of 2.32 km/s, which is over the single crystal's directions and weights the slowest waves most.", "Cahill's model gives 0.52 W/(m K) at 300 K for the conductivity that its lattice would have as a glass, which is roughly the least that it could have.", "In RPBE it is a metal, whose electrons carry and scatter heat, so Slack's estimate is left out."]}, "run_times": {"this_calculation": ["RPBE relaxation in a fixed cell for the elastic constants, 2 runs (2 atoms, 10,000 k-points, 1 step): 7 s each on 4 vCPUs (AMD EPYC).", "RPBE relaxation in a fixed cell for the elastic constants, 2 runs (2 atoms, 10,000 k-points, 3 steps): 38 to 40 s each on 16 vCPUs (Intel Xeon).", "Together these used 22 vCPU-minutes."]}}